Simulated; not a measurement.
{"formula": "Na2Be2Si3O9", "space_group": "Pnma", "property": "electric field gradients and quadrupole couplings", "method": {"name": "r²SCAN", "program": "dft", "known_error": "In our tests on 74 crystals, 83 quadrupole couplings of various elements lay typically 10% from the measured ones, and within 25% four times in five, though small ones can be far off."}, "notes": ["The gradients are for atoms at rest. Vzz is the tensor's principal value of largest size. A coupling is the size of eQVzz/h, for the isotope's tabulated quadrupole moment Q (Stone, IAEA, INDC(NDS)-0833, 2021). A site's number counts its element's sites in the structure's order.", "The remaining notes are on the crystal's structure and ground state.", "The gap in r²SCAN is typically 20 to 30% too narrow, by our tests."], "caution": "Some of these results are doubtful; see the notes after them.", "structure": {"cell": {"a": 11.758, "b": 9.42, "c": 6.812}, "sites": [["Na", "8d", 0.1509, 0.0306, 0.1536], ["Be", "8d", 0.0697, 0.0591, 0.5945], ["Si", "4c", 0.0037, 0.25, 0.9007], ["Si", "4c", 0.2541, 0.25, 0.4741], ["Si", "4c", 0.4375, 0.25, 0.1701], ["O", "4c", 0.0261, 0.25, 0.1416], ["O", "4c", 0.3066, 0.25, 0.2488], ["O", "4c", 0.3639, 0.25, 0.6232], ["O", "8d", 0.0406, 0.6092, 0.545], ["O", "8d", 0.0534, 0.1034, 0.8184], ["O", "8d", 0.1875, 0.1031, 0.498]], "relaxed_in": "r²SCAN", "starting_structure": "a calculated one from the Materials Project"}, "values": {"sites": {"Na": {"Vzz_1e21_V_per_m2": 0.72, "asymmetry": 0.36, "Vzz_axis": "at 89° to its shortest bond (to O)", "isotope": "23Na", "quadrupole_coupling_size_MHz": 1.8, "highest_NQR_line_MHz": 0.92}, "Be": {"Vzz_1e21_V_per_m2": 0.33, "asymmetry": 0.77, "isotope": "9Be", "quadrupole_coupling_size_MHz": 0.425, "highest_NQR_line_MHz": 0.233}, "Si1": {"Vzz_1e21_V_per_m2": 3.83, "asymmetry": 0.98}, "Si2": {"Vzz_1e21_V_per_m2": -3.39, "asymmetry": 0.95}, "Si3": {"Vzz_1e21_V_per_m2": -2.39, "asymmetry": 0.94}, "O1": {"Vzz_1e21_V_per_m2": 7.46, "asymmetry": 0.5, "isotope": "17O", "quadrupole_coupling_size_MHz": 4.61, "highest_NQR_line_MHz": 1.32}, "O2": {"Vzz_1e21_V_per_m2": 7.14, "asymmetry": 0.53, "isotope": "17O", "quadrupole_coupling_size_MHz": 4.42, "highest_NQR_line_MHz": 1.26}, "O3": {"Vzz_1e21_V_per_m2": 7.71, "asymmetry": 0.16, "isotope": "17O", "quadrupole_coupling_size_MHz": 4.78, "highest_NQR_line_MHz": 1.43}, "O4": {"Vzz_1e21_V_per_m2": 5.33, "asymmetry": 0.91, "isotope": "17O", "quadrupole_coupling_size_MHz": 3.3, "highest_NQR_line_MHz": 0.885}, "O5": {"Vzz_1e21_V_per_m2": 5.26, "asymmetry": 0.46, "isotope": "17O", "quadrupole_coupling_size_MHz": 3.26, "highest_NQR_line_MHz": 0.941}, "O6": {"Vzz_1e21_V_per_m2": 5.17, "asymmetry": 0.37, "isotope": "17O", "quadrupole_coupling_size_MHz": 3.2, "highest_NQR_line_MHz": 0.937}}}, "ground_state": {"method": "r²SCAN", "program": "dft", "energy_above_hull_meV_per_atom": 5, "magnetic_order": "none"}, "notes_on_the_results": {"notes": ["Where the asymmetry is near 1, Vzz's sign and axis say little."]}, "run_times": {"this_property": ["r²SCAN single point with electric field gradients (64 atoms, 48 k-points): 24 s on 16 vCPUs (Intel Xeon)."]}}